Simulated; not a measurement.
{"formula": "Gd2CoGa8", "space_group": "P4/mmm", "property": "Bader charges", "method": {"name": "r²SCAN, with Bader's analysis of the density", "program": "our DFT code", "known_error": "In our tests on over 100 crystals, our DFT code's and VASP's mean charges of an element differed by 0.01 e in the median, and by about 0.3 e at most, in perchlorates, where our DFT code's match a calculation with all the electrons."}, "notes": ["Sites are numbered by element in the order of the structure's list, and are given only where an element's atoms differ by 0.05 e or more.", "A Bader charge is not an oxidation state: in a salt it's usually smaller, and in an alloy it also counts how the atoms share the space.", "Our own script averages the atoms' charges, and gives any maximum of the density on a bond between two like atoms of a non-metal or metalloid to those atoms.", "Electrons between the atoms, as in an electride, count as an atom's unless the density has a maximum there.", "The remaining notes are on the crystal's structure and ground state.", "r²SCAN puts the magnetic metals Cr, Fe and Co too low in energy beside many of their compounds, so one that has been made can seem unstable, most of all where that element is among its competing phases.", "r²SCAN can choose the wrong magnetic order in a metal."], "structure": {"cell": {"a": 4.219, "c": 11.08}, "sites": [["Gd", "2g", 0, 0, 0.3047], ["Co", "1a", 0, 0, 0], ["Ga", "2e", 0, 0.5, 0.5], ["Ga", "2h", 0.5, 0.5, 0.3024], ["Ga", "4i", 0, 0.5, 0.1147]], "relaxed_in": "r²SCAN", "starting_structure": "a calculated one from the Materials Project"}, "values": {"mean_charges_e": {"Gd": 1.3, "Co": -0.56, "Ga": -0.26}, "charges_of_unlike_sites_e": {"Ga1": -0.41, "Ga2": -0.47, "Ga3": -0.07}, "mean_basin_volumes_Å3": {"Gd": 16.9, "Co": 14.1, "Ga": 18.7}}, "ground_state": {"method": "r²SCAN", "program": "our DFT code", "energy_above_hull_meV_per_atom": 23, "magnetic_order": "antiferromagnetic"}, "run_times": {"this_property": ["Our DFT code, r²SCAN single point with Bader charges (22 atoms, 240 k-points, spin-polarised): 74 s on 16 vCPUs (AMD EPYC)."]}}